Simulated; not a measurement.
{"series": "Capture at the levels of S_O–Li_i in monoclinic HfO₂", "what_changes": "the charge", "about": "These values are gathered from the members' own records, and the series may have further members that aren't given here. A pair of members is compared in the methods that have both. The methods disagree on it if two put it in opposite orders, each by more than any stated margin, and it's otherwise too close to tell if one is within that margin. Signs are counted likewise. A percentage is null where the mean size is within the margin. Agreement between methods doesn't show that they're right.", "quantities": [{"quantity": "the level above the valence band, in eV", "methods_and_checks": ["DFT, in supercells of 120 to 224 sites, with the screened hybrid HSE06, r²SCAN with 1/ε∞ of exact exchange (DD-r²SCAN), the middle-range hybrid HISS and plain r²SCAN. Each has its own band edges and its own curves, along the line between the two charges' minima. A small v is a vacancy. HSE06's levels passed their lab check, missing 55 measured ones, mostly in Si, Ge and GaN, by 0.13 eV on average (10% of the gap), while HISS's and r²SCAN's failed it. HSE06's differences within a host missed by 0.14 eV, nearly their own mean size, its only three in oxides were about 0.4 eV too shallow, and no gate oxide or silicon nitride was checked."], "members": [{"member": "(+3/+2)", "note": "It lies on site 2 of O's 2 kinds (3 Hf at a mean 2.08 Å in the crystal). +2 is never the stable charge. Its own record has further notes. In S_O–Li_i(+3), S has left its site. In S_O–Li_i(+2), S has left its site.", "HSE06": 2.39, "DD-r²SCAN": 2.75, "HISS": 3.01, "r²SCAN": 1.46}, {"member": "(+2/+1)", "note": "It lies on site 2 of O's 2 kinds (3 Hf at a mean 2.08 Å in the crystal). +2 is never the stable charge. Its own record has further notes. In S_O–Li_i(+2), S has left its site.", "DD-r²SCAN": 1.78, "HISS": 1.83, "r²SCAN": 0.7}, {"member": "(+1/0)", "note": "It lies on site 2 of O's 2 kinds (3 Hf at a mean 2.08 Å in the crystal). Its own record has further notes.", "HSE06": 5.29, "DD-r²SCAN": 5.79, "HISS": 6.02, "r²SCAN": 4.43}, {"member": "(0/-1)", "note": "It lies on site 2 of O's 2 kinds (3 Hf at a mean 2.08 Å in the crystal).", "HSE06": 5.27, "DD-r²SCAN": 5.82, "HISS": 6.04, "r²SCAN": 4.46}]}, {"quantity": "the mean of the two charges' relaxation energies, in eV", "methods_and_checks": ["DFT, in supercells of 120 to 224 sites, with the screened hybrid HSE06, r²SCAN with 1/ε∞ of exact exchange (DD-r²SCAN), the middle-range hybrid HISS and plain r²SCAN. Each has its own band edges and its own curves, along the line between the two charges' minima. A small v is a vacancy. These missed their lab check: 20 in HSE06, mostly in GaN, were too large by 0.17 eV on average (53% of their mean), as an offset and not a factor, though changes within a host were good to 28%."], "members": [{"member": "(+3/+2)", "note": "It lies on site 2 of O's 2 kinds (3 Hf at a mean 2.08 Å in the crystal). +2 is never the stable charge. Its own record has further notes. In S_O–Li_i(+3), S has left its site. In S_O–Li_i(+2), S has left its site.", "HSE06": 2.32, "DD-r²SCAN": 2.43, "HISS": 2.58, "r²SCAN": 2.11}, {"member": "(+2/+1)", "note": "It lies on site 2 of O's 2 kinds (3 Hf at a mean 2.08 Å in the crystal). +2 is never the stable charge. Its own record has further notes. In S_O–Li_i(+2), S has left its site.", "HSE06": 1.25, "DD-r²SCAN": 1.29, "HISS": 1.36, "r²SCAN": 1.06}, {"member": "(+1/0)", "note": "It lies on site 2 of O's 2 kinds (3 Hf at a mean 2.08 Å in the crystal). Its own record has further notes. HSE06's, DD-r²SCAN's, HISS's and r²SCAN's rest on an extended curve.", "HSE06": 0.83, "DD-r²SCAN": 0.95, "HISS": 0.96, "r²SCAN": 0.72}, {"member": "(0/-1)", "note": "It lies on site 2 of O's 2 kinds (3 Hf at a mean 2.08 Å in the crystal). r²SCAN's rests on an extended curve.", "HSE06": 0.76, "DD-r²SCAN": 0.8, "HISS": 0.84, "r²SCAN": 0.64}], "agreement": {"margin": 0.03, "all methods": {"on_each_member's_sign": {"agree": 4, "disagree": 0}, "on_each_pair's_order": {"agree": 6, "disagree": 0}}, "DD-r²SCAN against HSE06": {"on_each_member's_sign": {"agree": 4, "disagree": 0}, "on_each_pair's_order": {"agree": 6, "disagree": 0}, "mean_difference": 0.0775, "mean_absolute_difference_as_percent_of_the_mean_size": 6.0, "mean_absolute_difference_in_changes_between_members_as_percent_of_their_mean_size": 6.1}, "HISS against HSE06": {"on_each_member's_sign": {"agree": 4, "disagree": 0}, "on_each_pair's_order": {"agree": 6, "disagree": 0}, "mean_difference": 0.145, "mean_absolute_difference_as_percent_of_the_mean_size": 11.2, "mean_absolute_difference_in_changes_between_members_as_percent_of_their_mean_size": 11.0}, "r²SCAN against HSE06": {"on_each_member's_sign": {"agree": 4, "disagree": 0}, "on_each_pair's_order": {"agree": 6, "disagree": 0}, "mean_difference": -0.157, "mean_absolute_difference_as_percent_of_the_mean_size": 12.2, "mean_absolute_difference_in_changes_between_members_as_percent_of_their_mean_size": 7.3}}}, {"quantity": "the classical barrier to capturing an electron, in eV, where the level is in the gap and the curves give one under 2.5", "methods_and_checks": ["DFT, in supercells of 120 to 224 sites, with the screened hybrid HSE06, r²SCAN with 1/ε∞ of exact exchange (DD-r²SCAN), the middle-range hybrid HISS and plain r²SCAN. Each has its own band edges and its own curves, along the line between the two charges' minima. A small v is a vacancy. These missed their lab check: half of 16 in HSE06 were 0.12 to 2.3 eV where the measured activation energy is under 0.09, so a high one doesn't show that the real capture is slow."], "members": [{"member": "(+3/+2)", "note": "It lies on site 2 of O's 2 kinds (3 Hf at a mean 2.08 Å in the crystal). +2 is never the stable charge. Its own record has further notes. In S_O–Li_i(+3), S has left its site. In S_O–Li_i(+2), S has left its site. HSE06's is 0.2 to 0.4, by where the extension begins. In HSE06 the range of the electron's barrier includes an extension from a point at which two orbitals seem to mix, which tends to be too high."}, {"member": "(+2/+1)", "note": "It lies on site 2 of O's 2 kinds (3 Hf at a mean 2.08 Å in the crystal). +2 is never the stable charge. Its own record has further notes. In S_O–Li_i(+2), S has left its site."}, {"member": "(+1/0)", "note": "It lies on site 2 of O's 2 kinds (3 Hf at a mean 2.08 Å in the crystal). Its own record has further notes. HSE06's, DD-r²SCAN's, HISS's and r²SCAN's rest on an extended curve.", "HSE06": 0.03, "DD-r²SCAN": 0.0, "HISS": 0.02, "r²SCAN": 0.08}, {"member": "(0/-1)", "note": "It lies on site 2 of O's 2 kinds (3 Hf at a mean 2.08 Å in the crystal).", "HSE06": 0.03, "DD-r²SCAN": 0.0, "HISS": 0.02}]}, {"quantity": "the classical barrier to capturing a hole, in eV, where the level is in the gap and the curves give one under 2.5", "methods_and_checks": ["DFT, in supercells of 120 to 224 sites, with the screened hybrid HSE06, r²SCAN with 1/ε∞ of exact exchange (DD-r²SCAN), the middle-range hybrid HISS and plain r²SCAN. Each has its own band edges and its own curves, along the line between the two charges' minima. A small v is a vacancy. These missed their lab check: half of 16 in HSE06 were 0.12 to 2.3 eV where the measured activation energy is under 0.09, so a high one doesn't show that the real capture is slow."], "members": [{"member": "(+3/+2)", "note": "It lies on site 2 of O's 2 kinds (3 Hf at a mean 2.08 Å in the crystal). +2 is never the stable charge. Its own record has further notes. In S_O–Li_i(+3), S has left its site. In S_O–Li_i(+2), S has left its site.", "HSE06": 0.0, "DD-r²SCAN": 0.01, "HISS": 0.01, "r²SCAN": 0.07}, {"member": "(+2/+1)", "note": "It lies on site 2 of O's 2 kinds (3 Hf at a mean 2.08 Å in the crystal). +2 is never the stable charge. Its own record has further notes. In S_O–Li_i(+2), S has left its site.", "HSE06": 0.05, "r²SCAN": 0.01}, {"member": "(+1/0)", "note": "It lies on site 2 of O's 2 kinds (3 Hf at a mean 2.08 Å in the crystal). Its own record has further notes. HSE06's is over 2.5."}, {"member": "(0/-1)", "note": "It lies on site 2 of O's 2 kinds (3 Hf at a mean 2.08 Å in the crystal). HSE06's is over 2.5."}]}]}